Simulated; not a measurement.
{"step": "Ru(C2H5)Cp(CO)2* → RuCp(CO)2* + C2H5*", "covered_by": "C2H5*, 7 in the cell, or 4.1 a nm²", "abbreviations": {"Cp": "cyclopentadienyl, C5H5"}, "face": "Ru(10-15)", "about": "Part of a network of reactions for the thermal atomic layer deposition of Ru on itself. The slab was cut from the crystal at rev-vdW-DF2's lattice (a = 2.711, c = 4.276 Å), and is 7.2 Å thick, with its lowest 50% of atoms held. It has narrow (0001) terraces, between steps of both close-packed sorts. In rev-vdW-DF2's tests of this slab with Cl, CO and an adatom, a finer k-mesh than the energies' moved an energy of adsorption by up to 0.01 eV (0.6%), a wider cell (where the site was the same) by 0.01 eV (0.6%), and more held layers by 0.13 eV (7.0%), where the percentages are of those energies' mean size.", "method": "Plane-wave PAW DFT in our DFT code. rev-vdW-DF2 made the structures and vibrations, from starts that learned potentials proposed, and r²SCAN+rVV10, optB88-vdW and RPBE are single points on those structures. optB88-vdW is close kin to rev-vdW-DF2, so their agreement shows little. RPBE has no dispersion, so it binds large fragments too weakly, to the slab and to each other. A star marks what is adsorbed. Energies are electronic, with no zero-point energy unless they say so. PET-MAD ran with D3 dispersion. The slab is Ru100, with its lowest 50 atoms held, in a cell of 1.69 nm² by 25 Å, with a dipole correction. Its k-mesh is 2×2 shifted for structures and 2×2 shifted for energies, which are extrapolated from a Gaussian smearing of 0.2 eV. Each energy had a search for lower electronic states. rev-vdW-DF2's also tested for a magnet, and the other methods have spin only where it found one. In a bond or a structure the slab's atoms are marked (s) and the layer's (l), and z is from the slab's highest atom under the layer alone. Atoms count as bonded within 1.22 times the sum of their covalent radii plus 0.1 Å, and hollows of different stacking aren't told apart. Wavenumbers are with the slab held still, so by the reduced mass the stretch of a bond to one of its atoms is too low, by up to about half where that atom is much the lighter. The layer is held still too, so the stretch of a heavy atom's bond to one of its light atoms can be several times too low. The layer's copies are spectators, and whatever the equation names is added to them. Every structure has that same count, which stay whole on the slab but are arranged anew, and its energy is taken against the layer alone, as its own search arranged it, which needn't be the lowest way. What is added can squeeze the spectators into the rest of a small cell, which can cost more than on a wide face at this coverage. Only a metal atom that is added, bare or in a complex, may bond to spectators, and not if one of its ligands is their like. Any other bond to one counts as another species, and so as another step. Whether such a layer would form, or last at a process's temperature, isn't tested here. Each reactant and product is at its lowest found, in a cell of its own with the whole layer. But Ru(C2H5)Cp(CO)2* was sought by landing the free molecule, so a lower form may lie behind a barrier. A path may pass through such a form, and the values still count from the given one.", "the_layer_alone_in_rev-vdW-DF2": {"copies_by_their_bonds": {"C to 2 Ru; H to 1 Ru": 5, "C to 1 Ru": 2}}, "search": "The learned potential PET-MAD began 18 scans and 40 guesses with the bonds half made, tried tops in 112 further arrangements of the spectators, and refined the lowest. Another search began from a low pose of Ru(C2H5)Cp(CO)2* that DFT had relaxed. DFT tried only the lowest few paths, and a lower one may exist. Moves between sites, of the spectators too, are taken to be faster than the step.", "known_errors": ["Against 15 barriers of small molecules on Ru, Rh, Ir and NiAl, derived from measurements (three are those of functionals that match molecular beams, one of them RPBE), the mean absolute error was 0.41 eV (46% of the mean size) in rev-vdW-DF2, 0.50 (55%) in r²SCAN+rVV10, 0.35 (39%) in optB88-vdW and 0.16 (18%) in RPBE. On average rev-vdW-DF2 put the 7 from the gas 0.56 eV (77%) too low, the 5 splittings on the surface 0.29 eV (31%) too low and the 3 recombinations 0.28 eV (22%) too high. In rev-vdW-DF2, 29 differences between them of over 0.2 eV (0.87 on average) were 58% off, and 86% had the right sign. So rev-vdW-DF2 missed our pass mark (0.2 eV and 25%, with differences under 50% off and 85% right in sign). RPBE met it. Trends between faces are barely tested. No measured case had a halogen, a precursor or a large ligand, or was on Mo or a silicide.", "In all 26 whole reactions that were checked against tabulated enthalpies (of metal halides, carbonyls and RuO₄), all four methods put the way from the gaseous precursor to the film too far uphill, by a mean 1.6 to 1.9 eV a molecule (47% to 57% of the mean size). Their spread doesn't show this error, and how it's shared among the steps is unknown.", "That check is of clean faces. Among spectators only two values were checked, water's binding among O on Ru and CO's barrier to burning among O on Rh (with 0.44 of a layer, against the measured 0.5), and the mean absolute error was 0.18 eV (20% of the mean size) in rev-vdW-DF2, 0.33 (37%) in r²SCAN+rVV10, 0.18 (21%) in optB88-vdW and 0.27 (30%) in RPBE. These are too few for a pass.", "A lower arrangement may exist. A fragment that is no step's reactant has seldom had such a start.", "Of 161 random states and tops on covered faces, a search twice as long from another seed found one lower by over 0.1 eV for 29 (18%), by 1.12 eV at most, and only a higher one for 25. It found one for 1 of the 2 that had none.", "In 14 random cases with no spin in the narrower cells, VASP's r²SCAN+rVV10 gave the saddles' heights over their two ends within 0.008 eV of this program's on average (1.0% of their mean size), and 0.04 eV at worst."], "outcome": "The top is a saddle that was converged on DFT's forces, with a negative curvature along its mode. DFT relaxations from its two sides gave the structures before and after it. Those could stop at 0.05 eV/Å, so either may be a shelf and no true minimum.", "top_above_the_reactants_eV": {"covered": {"rev-vdW-DF2": 0.68, "r²SCAN+rVV10": 0.71, "optB88-vdW": 0.62, "RPBE": 0.75, "range": "0.13 eV, 19% of their mean size (0.09 eV without RPBE)"}}, "top_above_the_free_molecule_eV": {"covered": {"rev-vdW-DF2": -1.34, "r²SCAN+rVV10": -1.79, "optB88-vdW": -1.3, "RPBE": 1.8, "range": "3.59 eV, 230% of their mean size (0.49 eV without RPBE)", "signs": "differ, but only by RPBE's"}, "clean": {"rev-vdW-DF2": -2.42, "r²SCAN+rVV10": -2.91, "optB88-vdW": -2.31, "RPBE": 0.18}}, "rise_of_the_top_from_the_clean_face_eV": {"rev-vdW-DF2": 1.08, "r²SCAN+rVV10": 1.12, "optB88-vdW": 1.01, "RPBE": 1.62, "range": "0.61 eV, 51% of their mean size (0.11 eV without RPBE)", "signs": "agree"}, "rates": {"about": "By transition-state theory, at kT/h over the highest in free energy of the top and the two sides, with no tunnelling, diffusion or count of equivalent paths. Where two fragments meet, a constant is per site, and is to be multiplied by both coverages. The adsorbate's atoms vibrate harmonically on a rigid slab, with imaginary modes and those under 50 cm⁻¹ raised to that, which understates the entropy of what is loosely bound. They leave out the layer's own vibrations and the entropy of its arrangements. The products apart have no energy here, so no rise to them is counted.", "°C": [200, 300, 400], "forward": {"rev-vdW-DF2_zero_point_change_to_the_top_eV": -0.06, "rev-vdW-DF2_prefactor_over_the_top_at_300_°C_per_s": "1.8e+13", "log10_rate_constant_per_s": {"rev-vdW-DF2": [6.6, 7.8, 8.7], "r²SCAN+rVV10": [6.3, 7.6, 8.5], "optB88-vdW": [7.3, 8.4, 9.2], "RPBE": [5.8, 7.2, 8.1], "range": [1.5, 1.2, 1.1], "range_without_RPBE": [1.0, 0.8, 0.7]}}, "from_the_gas": {"about": "Of an ideal gas that is trapped at every collision, and then either leaves or takes this step, on 15 sites a nm². It assumes a free way to where the path begins, which may be a ready hole in the layer, so the real chance may be orders of magnitude lower.", "collisions_per_site_and_s_at_10_Pa": [5100.0, 4600.0, 4300.0], "log10_chance_per_collision_if_the_way_in_is_free": {"rev-vdW-DF2": [0.0, 0.0, 0.0], "r²SCAN+rVV10": [0.0, 0.0, 0.0], "optB88-vdW": [0.0, 0.0, 0.0], "RPBE": [-24.9, -21.7, -19.4], "range": [24.9, 21.7, 19.4], "range_without_RPBE": [0.0, 0.0, 0.0]}}}, "in_rev-vdW-DF2": {"apart": {"Ru(C2H5)Cp(CO)2*": "Ru to 2 Ru; C to 1 Ru (×2); H to 1 Ru; C to 3 Ru; O to 1 Ru (×2)"}, "along_the_path": {"before": {"eV_against_the_top_on_the_structures_mesh": -0.66, "parting_Ru1–C2_Å": 2.13, "bonded": "Ru to 2 Ru; C to 1 Ru (×2); H to 1 Ru; C to 3 Ru; O to 1 Ru (×2)"}, "top": {"eV_against_the_top_on_the_structures_mesh": 0.0, "parting_Ru1–C2_Å": 2.78, "bonded": "Ru to 2 Ru; C to 1 Ru (×2); H to 1 Ru; C to 3 Ru; O to 1 Ru (×2)"}, "after": {"eV_against_the_top_on_the_structures_mesh": -0.02, "parting_Ru1–C2_Å": 3.1, "bonded": "Ru to 2 Ru; C to 1 Ru (×2); H to 1 Ru; C to 2 Ru; O to 1 Ru (×2)"}}, "at_the_top": {"bonds_to_the_slab_Å": {"Ru1–Ru(s)": [2.64, 2.83], "C2–Ru(s)": [2.18], "H4–Ru(s)": [2.0], "C19–Ru(s)": [2.17, 2.29, 2.36], "O20–Ru(s)": [2.2], "C21–Ru(s)": [1.96], "O22–Ru(s)": [2.27]}, "own_bonds_Å": {"C2–H4": 1.16, "C2–C5": 1.52, "Ru1–C9": 2.23, "Ru1–C11": 2.23, "C9–C11": 1.43, "Ru1–C13": 2.26, "C11–C13": 1.43, "Ru1–C15": 2.3, "C13–C15": 1.44, "Ru1–C17": 2.28, "C9–C17": 1.43, "C15–C17": 1.42, "Ru1–C19": 1.94, "C19–O20": 1.25, "Ru1–C21": 2.03, "C21–O22": 1.23}, "bader_charge_e": -1.13, "bader_charges_e": {"Ru1": 0.65, "C2": -0.23, "C5": 0.01, "C9": -0.1, "C11": -0.09, "C13": -0.11, "C15": -0.1, "C17": -0.09, "C19": 0.37, "O20": -1.1, "C21": 0.54, "O22": -1.15}, "work_function_eV": {"the_layer_alone": 4.06, "with_it": 3.83}, "wavenumbers_cm-1": "118i 43 49 64 104 108 125 130 148 167 191 220 274 279 287 296 315 333 343 359 385 417 434 462 517 558 572 586 780 797 801 814 816 825 877 882 922 971 989 994 1040 1043 1061 1103 1166 1243 1259 1330 1334 1339 1403 1407 1412 1413 1424 1479 2165 2846 2899 2954 2986 3132 3133 3145 3149 3156", "to_the_nearest_spectators_Å": ["H8–H(l) 2.08", "H10–H(l) 2.33", "O20–H(l) 2.39"]}}, "notes": ["Ru(C2H5)Cp(CO)2* is bound differently on the clean face (Ru to 4 Ru; C to 1 Ru (×4); O to 1 Ru (×2); C to 3 Ru), so the two faces' values are of unlike states.", "In RPBE the reactant lies above the free molecule at this structure, so barriers and rates from that state mean little there."], "doubts": ["The barrier to getting through the layer from the gas has no estimate here, and may be what limits this step."], "run_times": ["a search for a fragment's layers with the learned potential PET-MAD (219 atoms): 9,233 s on 16 vCPUs (Intel Xeon).", "anneals by molecular dynamics, and relaxations with a learned potential, and not DFT (149 atoms): 140 s on one shared H100.", "relaxations with a learned potential, and not DFT (149 atoms): 4 s on one shared H100.", "rev-vdW-DF2 relaxation of a slab in our DFT code, 4 runs (149 atoms): 444 to 847 s each on 16 vCPUs (AMD EPYC, Intel Xeon).", "rev-vdW-DF2 single point on a slab in our DFT code, with a search for lower electronic states, 3 runs (149 to 171 atoms): 68 to 785 s each on 16 vCPUs (AMD EPYC, Intel Xeon).", "a search for a fragment's poses with the learned potential PET-MAD (122 atoms): 2,779 s on 16 vCPUs (AMD EPYC).", "a search for a step's saddles with the learned potential PET-MAD, 3 runs (122 to 171 atoms): 2,915 to 6,189 s each on 16 vCPUs (AMD EPYC, Intel Xeon).", "a search for a fragment's poses among spectators with the learned potential PET-MAD (171 atoms): 3,021 s on 16 vCPUs (AMD EPYC).", "rev-vdW-DF2 search for a saddle and its ends in our DFT code, with the learned potential PET-MAD choosing the steps, 2 runs (171 atoms): 3,724 to 5,055 s each on 16 vCPUs (AMD EPYC).", "r²SCAN+rVV10 single point on a slab in our DFT code, with a search for lower electronic states, 2 runs (149 to 171 atoms): 407 to 466 s each on 16 vCPUs (AMD EPYC, Intel Xeon).", "optB88-vdW single point on a slab in our DFT code, with a search for lower electronic states, 2 runs (149 to 171 atoms): 93 to 304 s each on 16 vCPUs (AMD EPYC, Intel Xeon).", "RPBE single point on a slab in our DFT code, with a search for lower electronic states, 2 runs (149 to 171 atoms): 67 to 76 s each on 16 vCPUs (AMD EPYC).", "rev-vdW-DF2 force constants of an adsorbate by finite differences in our DFT code, 4 runs (171 atoms): 1,257 to 4,299 s each on 16 vCPUs (AMD EPYC, Intel Xeon)."]}